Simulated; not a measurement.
{"step": "CoF* → Co* + F*", "face": "CoSi(100)", "about": "Part of a network of reactions for the thermal atomic layer deposition of CoSi on itself. The slab was cut from the crystal at rev-vdW-DF2's lattice (a = 4.419 Å), and is 7.5 Å thick, with its lowest 50% of atoms held and Co and Si outermost. In rev-vdW-DF2 it had the lowest surface energy, by only 1 to 3%, of 29 endings of 6 low-index faces that aren't polar, each in its smallest cell, at chemical potentials midway between those of the film's equilibria with its two neighbouring solids. In rev-vdW-DF2's tests of this slab with Cl, CO and an adatom, a finer k-mesh than the energies' moved an energy of adsorption by up to 0.008 eV (0.5%), a wider cell (where the site was the same) by 0.005 eV (0.3%), and more held layers by 0.01 eV (0.7%), where the percentages are of those energies' mean size. The clean slab has no moment in rev-vdW-DF2, but r²SCAN+rVV10 has a magnetic state that is 20 meV an atom lower, which isn't used.", "method": "Plane-wave PAW DFT in our DFT code. rev-vdW-DF2 made the structures and vibrations, from starts that learned potentials proposed, and r²SCAN+rVV10, optB88-vdW and RPBE are single points on those structures. optB88-vdW is close kin to rev-vdW-DF2, so their agreement shows little, and RPBE has no dispersion, so it binds large fragments too weakly. A star marks what is adsorbed. Each fragment is alone in its cell on a clean face, where a film that grows is crowded and rough. Energies are electronic, with no zero-point energy unless they say so. The slab is Co48Si48, with its lowest 48 atoms held, in a cell of 1.17 nm² by 22.5 Å, with a dipole correction. Its k-mesh is 2×2 shifted for structures and 3×3 for energies, which are extrapolated from a Gaussian smearing of 0.2 eV. Each energy had a search for lower electronic states. rev-vdW-DF2's also tested for a magnet, and the other methods have spin only where it found one. Wavenumbers are with the slab held still, so by the reduced mass the stretch of a bond to one of its atoms is too low, by up to about half where that atom is much the lighter. Reactants and products are each at their lowest found, and apart, from runs that aren't among those timed here. Atoms count as bonded within 1.22 times the sum of their covalent radii plus 0.1 Å, and hollows of different stacking aren't told apart.", "search": "The learned potential PET-MAD began 18 scans and 40 guesses with the bonds half made, and refined the lowest, which it also tried at 24 other places. Another learned potential climbed from 32 copies of the lowest tops. DFT tried 3 of the lowest paths, and a lower one may exist. Moves between sites and conformers are taken to be faster than the step. One calculator jumped between all these structures, which is the likely cause of any warning on its trajectory's energy.", "known_errors": ["Against 15 barriers of small molecules on Ru, Rh, Ir and NiAl, derived from measurements (three are those of functionals that match molecular beams, one of them RPBE), the mean absolute error was 0.41 eV (46% of the mean size) in rev-vdW-DF2, 0.50 (55%) in r²SCAN+rVV10, 0.35 (39%) in optB88-vdW and 0.16 (18%) in RPBE. On average rev-vdW-DF2 put the 7 from the gas 0.56 eV (77%) too low, the 5 splittings on the surface 0.29 eV (31%) too low and the 3 recombinations 0.28 eV (22%) too high. In rev-vdW-DF2, 29 differences between them of over 0.2 eV (0.87 on average) were 58% off, and 86% had the right sign. So rev-vdW-DF2 missed our pass mark (0.2 eV and 25%, with differences under 50% off and 85% right in sign). RPBE met it. Trends between faces are barely tested. No measured case had a halogen, a precursor or a large ligand, or was on Mo or a silicide.", "In all 26 whole reactions that were checked against tabulated enthalpies (of metal halides, carbonyls and RuO₄), all four methods put the way from the gaseous precursor to the film too far uphill, by a mean 1.6 to 1.9 eV a molecule (47% to 57% of the mean size). Their spread doesn't show this error, and how it's shared among the steps is unknown.", "A random 162 steps were searched again on PET-MAD alone, about three times as hard and from another seed. In rev-vdW-DF2 its top was over 0.1 eV lower (about 14% of a typical barrier) in 24, and that much higher in 11. Only 10 of the lower ones were converged saddles that lead to the products, and those were at most 0.5 eV lower.", "As a test of the program alone, VASP made r²SCAN+rVV10 single points on the same structures for 1099 steps of smaller fragments without spin. Its barriers differed from our DFT code's by a mean 0.004 eV (0.6% of their mean size), and by at most 0.03."], "outcome": "The top is a saddle that was converged on DFT's forces, with a negative curvature along its mode. DFT relaxations from its two sides gave the structures before and after it. Those could stop at 0.05 eV/Å, so either may be a shelf and no true minimum.", "top_above_the_reactants_eV": {"rev-vdW-DF2": 0.46, "r²SCAN+rVV10": 0.72, "optB88-vdW": 0.41, "RPBE": 0.42, "range": "0.31 eV, 62% of their mean size (0.31 eV without RPBE)"}, "reaction_energy_eV": {"rev-vdW-DF2": 0.0, "r²SCAN+rVV10": 0.12, "optB88-vdW": -0.01, "RPBE": -0.06, "range": "0.18 eV, of values near zero (0.13 eV without RPBE)", "signs": "differ, but only by RPBE's"}, "rates": {"about": "By transition-state theory, at kT/h over the highest in free energy of the top and the two sides, with no tunnelling, diffusion or count of equivalent paths. Where two fragments meet, a constant is per site, and is to be multiplied by both coverages. The adsorbate's atoms vibrate harmonically on a rigid slab, with imaginary modes and those under 50 cm⁻¹ raised to that, which understates the entropy of what is loosely bound.", "°C": [200, 300, 400], "forward": {"rev-vdW-DF2_zero_point_change_to_the_top_eV": -0.01, "rev-vdW-DF2_prefactor_over_the_top_at_300_°C_per_s": "6.5e+12", "log10_rate_constant_per_s": {"rev-vdW-DF2": [8.0, 8.8, 9.5], "r²SCAN+rVV10": [5.3, 6.6, 7.6], "optB88-vdW": [8.6, 9.3, 9.9], "RPBE": [8.4, 9.2, 9.8], "range": [3.3, 2.7, 2.3], "range_without_RPBE": [3.3, 2.7, 2.3]}}, "backward": {"rev-vdW-DF2_zero_point_change_to_the_top_eV": -0.01, "rev-vdW-DF2_prefactor_over_the_top_at_300_°C_per_s": "3.6e+12", "log10_rate_constant_per_s": {"rev-vdW-DF2": [7.7, 8.5, 9.2], "r²SCAN+rVV10": [6.3, 7.4, 8.2], "optB88-vdW": [8.2, 9.0, 9.5], "RPBE": [7.5, 8.4, 9.1], "range": [1.9, 1.6, 1.3], "range_without_RPBE": [1.9, 1.6, 1.3]}}}, "in_rev-vdW-DF2": {"apart": {"CoF*": "Co to 3 Co and 2 Si; F to 1 Co", "Co*": "Co to 3 Co and 2 Si", "F*": "F to 1 Si"}, "along_the_path": {"before": {"eV_against_the_top_on_the_structures_mesh": -0.06, "parting_Co1–F2_Å": 2.1, "bonded": "Co to 3 Co and 2 Si; F to 1 Si"}, "top": {"eV_against_the_top_on_the_structures_mesh": 0.0, "parting_Co1–F2_Å": 2.62, "bonded": "Co to 3 Co and 2 Si; F to 1 Si"}, "after": {"eV_against_the_top_on_the_structures_mesh": -0.11, "parting_Co1–F2_Å": 3.28, "bonded": "Co to 2 Co and 2 Si; F to 1 Si"}}, "at_the_top": {"bonds_to_the_slab_Å": {"Co1–Si(s)": [2.16, 2.28], "Co1–Co(s)": [2.36, 2.56, 2.68], "F2–Si(s)": [1.68]}, "bader_charge_e": -0.99, "bader_charges_e": {"Co1": -0.14, "F2": -0.85}, "work_function_eV": {"clean": 4.79, "with_it": 4.91}, "d_band_centre_of_the_bonded_atoms_when_clean_eV": -1.15, "moment_of_the_cell_μB": 2.27, "largest_move_of_a_slab_atom_Å": 0.59, "wavenumbers_cm-1": "37 102 105 167 228 528", "structure_Å": "Co1 0.00 0.00 1.02; F2 0.20 2.36 2.14; Co(s) -1.39 0.26 -0.86; Si(s) 0.83 -0.73 -0.84; Si(s) 0.39 2.18 0.48; Co(s) -0.74 -2.21 -0.04; Co(s) 2.33 0.85 0.00"}}, "doubts": ["Some of these results are doubtful; see the notes after them."], "notes_on_the_results": {"doubts": ["CoF* has a moment, but r²SCAN+rVV10 would make the whole slab a magnet. So that method ran without spin, and its energy includes rev-vdW-DF2's change with spin, of -0.08 eV.", "Co* has a moment, but r²SCAN+rVV10 would make the whole slab a magnet. So that method ran without spin, and its energy includes rev-vdW-DF2's change with spin, of -0.08 eV.", "On a rigid slab the saddle has no imaginary mode, so its lowest one is left out of the rates.", "The top has a moment, but r²SCAN+rVV10 would make the whole slab a magnet. So that method ran without spin, and its energy includes rev-vdW-DF2's change with spin, of -0.15 eV."]}, "run_times": ["a search for a fragment's poses with the learned potential PET-MAD (98 atoms): 210 s on 16 vCPUs (Intel Xeon).", "a search for a step's saddles with the learned potential PET-MAD (98 atoms): 780 s on 16 vCPUs (AMD EPYC).", "rev-vdW-DF2 search for a saddle and its ends in our DFT code, with the learned potential PET-MAD choosing the steps, 2 runs (98 atoms): 445 to 2,289 s each on 16 vCPUs (AMD EPYC, Intel Xeon).", "rev-vdW-DF2 relaxation of a slab in our DFT code (96 atoms): 26 s on 16 vCPUs (AMD EPYC).", "rev-vdW-DF2 single point on a slab in our DFT code, with a search for lower electronic states, 4 runs (96 to 98 atoms): 20 to 531 s each on 16 vCPUs (AMD EPYC, Intel Xeon).", "r²SCAN+rVV10 single point on a slab in our DFT code, with a search for lower electronic states, 2 runs (96 to 98 atoms): 140 to 142 s each on 16 vCPUs (AMD EPYC).", "optB88-vdW single point on a slab in our DFT code, with a search for lower electronic states, 2 runs (96 to 98 atoms): 38 to 1,649 s each on 16 vCPUs (AMD EPYC, Intel Xeon).", "RPBE single point on a slab in our DFT code, with a search for lower electronic states, 2 runs (96 to 98 atoms): 33 to 982 s each on 16 vCPUs (AMD EPYC).", "searches for saddles and their ends with a learned potential, and not DFT (98 atoms): 15 s on one shared H100.", "rev-vdW-DF2 force constants of an adsorbate by finite differences in our DFT code (98 atoms): 393 s on 16 vCPUs (AMD EPYC)."]}